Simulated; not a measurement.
{"formula": "Ti6Sn2N", "space_group": "Fm-3m", "property": "optical response and colour of a metal", "method": {"name": "r²SCAN", "program": "dft", "known_error": "In our tests on 21 metals, its reflectance near 633 nm missed the measured one by 4 percentage points in the median, but by 19 to 28 in copper, TiN and AuAl₂, and in an earlier test by 38 in VN."}, "notes": ["The spectrum is that of independent particles, without local fields or spin–orbit coupling. The free electrons' damping isn't calculated, but taken as 0.1 eV. The transitions between bands are smeared by 0.1 eV, and their lifetimes, which would smooth peaks and dips, are left out.", "A reflectance is a flat surface's at normal incidence, and the colour is that of its mirror reflection in daylight. They and ε are means over polarisations. The film is free-standing and has that mean ε, and the sunlight is AM1.5G. The sphere is far smaller than the wavelength, and a value for a range is a mean over photon energy. The dip is the lowest clear local minimum from 390 to 750 nm, and its place is only rough.", "These are the figures of the magnetic order that is given, and can change much with that order. The plasma energy and colour can be far off if the moments are false. Its magnetic order, with its orbitals, has less symmetry than the structure, and so adds to any difference between polarisations. Domains, or warmth, would average that part out.", "The lowest plasmon is taken as the first energy at which ε₁ rises through zero with an ε₂ under 2, or under 5 if that zero is sharp. The strongest peak of energy loss can lie far higher. Over 8 eV ε₁ often grazes zero, so the plasmon can be many eV wide, and another zero could have counted. Its energy hasn't been tested against measurement."], "caution": "The crystal's structure or ground state is in some doubt; see the notes after the results.", "structure": {"cell": {"a": 8.333}, "sites": [["Ti", "24e", 0.2544, 0, 0], ["Sn", "8c", 0.25, 0.25, 0.25], ["N", "4a", 0, 0, 0]], "relaxed_in": "r²SCAN", "starting_structure": "a calculated one from the Alexandria database"}, "values": {"unscreened_plasma_energy_of_free_electrons_eV": 1.92, "polarisation_of_plasmon_and_onset": "in the direction in which the crystal conducts best", "lowest_plasmon_eV": 16.48, "interband_onset_eV": null, "reflectance_percent": {"450 nm": 48, "550 nm": 51, "633 nm": 54, "650 nm": 54}, "permittivity_at_633_nm": {"ε1": 0.85, "ε2": 21}, "dip_in_reflectance": {"wavelength_nm": 400, "reflectance_percent": 38}, "interband_ε2": {"0.5 eV": 67, "0.75 eV": 47, "1 eV": 53, "1.25 eV": 28, "1.5 eV": 22, "2 eV": 21, "3 eV": 10, "5 eV": 9.8}, "colour_CIELAB": {"L*": 77, "a*": 1, "b*": 5, "C*": 5}, "sunlight_absorbed_by_an_opaque_piece_percent": 45, "daylight_through_a_10_nm_film_percent": 25, "width_of_hyperbolic_range_eV": null, "absorption_of_a_small_sphere_in_water_um2_per_um3": {"400 to 700 nm": 17, "700 to 1350 nm": 4.9}, "mean_interband_ε2_from_800_to_2500_nm": 42}, "ground_state": {"method": "r²SCAN", "program": "dft", "energy_above_hull_meV_per_atom": 55, "magnetic_order": "antiferromagnetic", "kind_of_order_is_decided_in_this_method": false}, "notes_on_the_results": {"notes": ["The free electrons' plasma energy is 1.92 eV (2.3 along a, 1.7 along c and 1.7 along b). The plasmon is given for light polarised in the direction in which the crystal conducts best. That polarisation's ε₁ first rises through zero at 0.24 eV, but with an ε₂ of 59 that is too damped to count as a plasmon. The lowest zero that is sharp, or has little loss, is the plasmon at 16.48 eV.", "Up to 8 eV, the mean ε₂ of the transitions between bands has local peaks of 67 at 0.5 eV, 13 at 3.4 eV and 12 at 5.5 eV. For light polarised in the direction in which the crystal conducts best, the ε₂ of the transitions between bands is already over 1 at 0.3 eV, the lowest energy that is looked at, so no onset is given. A clear window, in which it stays under 1 just above the plasmon, is looked for only where the plasmon lies under 5 eV.", "Between 0.5 and 5 eV, a small sphere of it in water absorbs with its most prominent peak at 4.72 eV, where its cross-section for each volume is 45 μm² per μm³ and ε is 0.74 + 9.0i for the polarisation that absorbs most. The sphere's plasmon needs ε₁ near −3.5 and a small ε₂.", "From 2.30 eV to 2.58 eV, ε₁ is negative for one polarisation and positive for another, and that is the widest of several such stretches. But to count as hyperbolic it has to be larger in size than ε₂ in both, and no such range is 0.05 eV wide. Within that stretch it comes nearest at 2.48 eV, where ε is −0.57 + 15i along b and 0.61 + 16i along a.", "The order of its spins splits polarisations that the structure makes alike, so its contrast between polarisations and any hyperbolic range may owe something to that order, and aren't given as values.", "The remaining notes are on the crystal's structure and ground state.", "The crystal's relaxation began in space group I4/mmm with 9 atoms in the primitive cell, and ended within 0.03 Å of the higher symmetry of space group Fm-3m.", "The crystal lies 55 meV per atom above another structure of this formula, one from OQMD in space group P-3m1.", "The magnetic order is undecided, since the lowest states are too close to rank with confidence. Only some starts reach its moments, and DFT often gives such a metal moments that the real one lacks, so this one's may not be real.", "In its magnetic order, a distortion shifts atoms by up to 0.01 Å, which is averaged out in the structure that is given."]}, "run_times": {"this_property": ["r²SCAN single point with independent-particle optics (18 atoms, 300 k-points, 147 empty bands, k·p interpolation between the k-points, spin-polarised): 80 min on 16 vCPUs (AMD EPYC)."]}}